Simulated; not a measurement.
{"material": "amorphous SiO₂/largely crystalline HfO₂ with an oxide layer of 50% Be and 50% Mg, at 10.9×10¹⁴ cations/cm²", "family": "thinner and thicker dipole layers between amorphous silica and largely crystalline hafnia", "design": {"dopant": "Be", "codopant": "Mg", "share": 50, "cations": 12}, "added_cations_1e14_per_cm2": {"Be": 5.44, "Mg": 5.44}, "method": "Learned potentials made this structure. NEP89 quenched the two films, and PET-MAD relaxed them, and then, with every mass set to 25 u, melted the middle of the stack at 5000 K, held it at 3200 K for 4.5 ps, cooled it to 1400 K in 9 ps and then to 100 K, and relaxed it. r²SCAN at 500 eV (PAW, Γ point, dipole correction) then relaxed it for up to 12 steps, towards 0.12 eV/Å. Atoms tagged 0 stayed where the potentials put them, and those tagged 2 moved as one body. The undoped stacks' and crystalline oxides' values were calculated beforehand in the DFT code, with the same PAW files. A threshold shift is the vacuum step of a blank, which is the same stack with a layer of HfO₂, less this stack's. The blank's layer has as many cations as this one. What HSE06 adds to the blank is taken from a blank with eight. No cell was tested for whether bonds still join the silica to the hafnia.", "check_against_measurements": "At this dose the method failed its check. With La, Al and Y, mean shifts from the blank were 0.37 V off, where predicting no shift gives 0.29, though the three came out in the measured order. From the stack with no layer, which wasn't the check's zero, they were 0.20 V off. The measured values were interpolated or scaled from other doses, and the other elements and quantities are unchecked at this one. No measured shift was compared for Be. Measured with Mg alone, in other stacks: −0.2 V (Ritzenthaler et al., ICICDT 2015) and −0.5 V (Sato et al., VLSI Symposium 2008), both at unknown doses.", "limits": "There is no silicon channel, gate metal or fixed charge, and the layer was put at the interface by hand. The potentials have no explicit long-range electrostatics. PET-MAD's energies favour large dipoles more than r²SCAN's do, so it probably exaggerates differences between layers. The slab's free faces can set its gap. The melt's height is fixed by an assumed volume for each oxide, which the added thickness mostly repeats.", "note": "This is one small glass. Its step scatters from glass to glass by 0.6 to 1.2 V, depending on the layer, so only the mean of many is a prediction. A state's shares are as the DFT code divides it among the atoms, and another division would give other shares.", "zero_of_the_shifts": "The blank only adds HfO₂ to HfO₂, which should shift nothing, yet its vacuum step lies 0.41 ± 0.05 V from that of the stack with no layer, for an unknown cause. So the zero of these shifts is unsure by about that much, and those from the blank were mostly more negative than the measured ones. This layer's mean shift is negative from the blank and positive from the stack with no layer, so the calculation doesn't show which way it moves a threshold.", "threshold_shift_of_all_cells_V": {"mean": -0.399, "standard_error": 0.084, "cells": 128, "mean_from_the_stack_with_no_layer": 0.011}, "r2SCAN": {"vacuum_step_hafnia_less_silica_eV": -1.46, "slab_gap_eV": 4.285, "highest_filled_state_shares": {"Si": 0.01, "O": 0.94, "Hf": 0.03, "Mg": 0.0, "Be": 0.02}, "lowest_empty_state_shares": {"Si": 0.0, "O": 0.4, "Hf": 0.59, "Mg": 0.0, "Be": 0.0}, "threshold_shift_V": -0.198, "largest_force_left_eV_per_angstrom": 0.06, "dopants": {"Be": {"effective_coordination_number": 3.04, "oxygen_bond_angstrom": 1.578, "share_of_its_oxygens_on_Si": 0.18, "share_of_its_oxygens_on_Hf": 0.71}, "Mg": {"effective_coordination_number": 4.21, "oxygen_bond_angstrom": 2.027, "share_of_its_oxygens_on_Si": 0.26, "share_of_its_oxygens_on_Hf": 0.68}}, "Si_O_Si_bridges": 45, "oxygens_on_one_Si": 7, "O_O_bonds": 0}, "structure_from_the_learned_potentials": {"cell_angstrom": [10.5, 10.5, 28.0], "elements": "Si O Si Si Si O O O O Si O O Si O O O O O Si O O Si O O Si Si O Si O Si O O O O Si O O Si O Si O O O Si Si O Si Si Si O Si O O O Si O O O O O O O O Si O O O O O Si O O Hf O Hf O O O O O O Hf O O O Hf Hf O Hf O O Hf Hf Hf O O Hf O Hf O O Hf Hf Hf O Hf O O O Hf O O Hf Hf Hf O O O O O O Hf O O Hf O O O O O O O O O O Hf O O Hf Hf O O O O O Mg Be Mg O O O O Be Be Mg O Be Mg Be Mg O O O O O Be Mg O", "tags": "000010011100010000011100110110011101101110000110110000111001101111001000221212122212212122222111211121122122221122122121122111222221111112111111111111111111111111111111", "positions_angstrom": [[8.664, 9.329, 6.053], [10.185, 8.838, 5.992], [7.684, 6.596, 5.906], [7.259, 2.282, 8.332], [8.769, 9.08, 10.884], [2.057, 10.131, 5.974], [5.978, 1.662, 7.538], [4.348, 5.183, 12.803], [4.423, 7.538, 11.789], [2.748, 2.353, 8.91], [9.453, 3.037, 5.059], [3.985, 9.291, 7.449], [4.941, 5.082, 6.079], [9.936, 9.519, 9.824], [10.035, 4.465, 7.308], [1.264, 8.725, 8.038], [8.048, 9.364, 7.573], [1.68, 3.224, 8.105], [7.469, 8.053, 8.373], [3.637, 9.989, 12.382], [3.578, 7.308, 9.366], [2.032, 9.817, 12.331], [6.226, 5.941, 5.563], [8.746, 0.332, 5.443], [5.198, 4.356, 9.002], [3.885, 6.439, 10.765], [8.416, 2.32, 7.217], [8.46, 1.542, 11.128], [4.102, 3.183, 9.196], [5.539, 1.998, 5.992], [4.389, 0.881, 5.722], [2.393, 5.863, 11.286], [0.519, 7.193, 9.954], [7.84, 1.544, 9.621], [3.386, 0.126, 6.763], [2.109, 1.881, 10.306], [0.506, 4.7, 9.783], [2.026, 5.938, 5.927], [8.32, 10.469, 11.559], [4.845, 9.107, 11.697], [6.691, 3.726, 8.908], [6.88, 1.986, 5.07], [7.811, 8.13, 5.305], [4.512, 8.522, 8.75], [0.859, 4.606, 8.222], [10.064, 1.905, 11.07], [1.08, 2.158, 11.511], [1.22, 8.806, 6.416], [0.81, 5.887, 10.819], [7.653, 6.086, 12.837], [9.922, 4.499, 5.679], [8.8, 5.603, 5.284], [1.813, 5.718, 7.528], [5.887, 7.891, 8.232], [9.17, 6.652, 12.79], [1.381, 3.509, 12.3], [6.106, 9.284, 12.644], [4.932, 5.23, 7.683], [3.539, 5.602, 5.461], [1.746, 9.315, 10.81], [1.551, 0.943, 12.611], [0.9, 5.006, 5.163], [4.874, 9.457, 10.076], [0.815, 8.727, 9.595], [7.769, 8.189, 9.952], [9.233, 8.121, 12.096], [4.967, 3.49, 5.768], [1.839, 7.519, 5.674], [1.419, 9.094, 13.618], [8.409, 1.913, 5.646], [7.998, 6.759, 7.52], [3.024, 1.074, 8.007], [6.29, 5.204, 21.415], [7.402, 3.454, 21.124], [7.335, 1.549, 17.533], [10.123, 10.451, 20.927], [5.534, 0.791, 14.277], [7.732, 1.704, 22.938], [7.711, 2.46, 12.185], [4.923, 1.701, 22.89], [10.122, 3.446, 20.923], [3.626, 10.451, 22.514], [8.999, 4.91, 18.389], [2.153, 10.45, 21.122], [7.403, 10.456, 21.125], [6.821, 8.802, 17.323], [1.038, 1.701, 21.404], [6.874, 5.53, 15.765], [1.04, 8.701, 21.406], [2.481, 8.702, 22.936], [2.481, 1.704, 22.93], [8.878, 3.451, 22.512], [1.04, 5.2, 21.405], [10.41, 3.44, 18.781], [6.072, 1.65, 19.307], [3.396, 8.698, 19.519], [6.291, 8.705, 21.413], [1.397, 5.332, 14.862], [10.097, 6.794, 18.636], [6.46, 3.52, 17.48], [4.874, 10.454, 20.931], [2.159, 5.336, 16.962], [7.204, 5.471, 17.689], [8.877, 10.453, 22.513], [7.734, 5.202, 22.941], [1.939, 9.41, 15.607], [10.175, 1.702, 22.883], [4.924, 5.202, 22.889], [2.152, 6.951, 21.123], [6.287, 1.704, 21.414], [3.52, 1.716, 19.123], [1.262, 3.49, 17.288], [3.626, 6.95, 22.515], [3.624, 3.451, 22.514], [4.428, 10.412, 18.949], [10.12, 6.95, 20.923], [4.924, 8.701, 22.886], [0.383, 10.161, 16.804], [2.481, 5.201, 22.935], [9.066, 1.987, 18.41], [0.638, 8.655, 19.085], [8.88, 6.951, 22.514], [7.734, 8.707, 22.94], [7.904, 1.632, 15.745], [4.745, 3.264, 18.728], [0.311, 6.481, 16.783], [4.873, 6.951, 20.93], [10.176, 5.199, 22.88], [4.873, 3.451, 20.931], [2.153, 3.453, 21.118], [10.176, 8.696, 22.882], [10.335, 5.766, 12.085], [5.933, 8.716, 19.222], [2.601, 7.228, 17.748], [8.225, 7.33, 17.878], [4.332, 6.925, 18.935], [0.858, 5.3, 19.257], [7.402, 6.955, 21.13], [10.128, 0.04, 18.553], [2.691, 4.55, 13.445], [5.381, 7.181, 17.199], [5.97, 5.372, 19.288], [3.57, 4.971, 18.503], [8.217, 10.114, 18.013], [9.502, 6.79, 14.393], [4.441, 0.803, 15.921], [6.123, 9.771, 14.098], [7.32, 1.974, 14.018], [4.144, 2.611, 16.783], [3.827, 5.496, 15.76], [3.526, 8.29, 15.464], [6.772, 8.815, 15.247], [4.928, 2.198, 13.852], [0.145, 6.182, 15.236], [6.24, 4.695, 12.675], [5.025, 5.33, 10.305], [2.482, 1.463, 13.854], [5.348, 4.124, 15.75], [4.21, 7.048, 16.024], [7.407, 7.005, 14.663], [3.428, 2.652, 13.76], [5.92, 3.33, 14.055], [2.84, 10.098, 17.551], [2.593, 0.703, 15.15], [0.877, 1.594, 19.204], [2.274, 8.682, 18.437], [2.283, 1.73, 17.557], [5.673, 0.054, 17.246]]}, "structure_after_r2SCAN": {"cell_angstrom": [10.5, 10.5, 28.0], "elements": "Si O Si Si Si O O O O Si O O Si O O O O O Si O O Si O O Si Si O Si O Si O O O O Si O O Si O Si O O O Si Si O Si Si Si O Si O O O Si O O O O O O O O Si O O O O O Si O O Hf O Hf O O O O O O Hf O O O Hf Hf O Hf O O Hf Hf Hf O O Hf O Hf O O Hf Hf Hf O Hf O O O Hf O O Hf Hf Hf O O O O O O Hf O O Hf O O O O O O O O O O Hf O O Hf Hf O O O O O Mg Be Mg O O O O Be Be Mg O Be Mg Be Mg O O O O O Be Mg O", "tags": "000010011100010000011100110110011101101110000110110000111001101111001000221212122212212122222111211121122122221122122121122111222221111112111111111111111111111111111111", "positions_angstrom": [[8.664, 9.329, 6.053], [10.185, 8.838, 5.992], [7.684, 6.596, 5.906], [7.259, 2.282, 8.332], [8.759, 9.186, 10.865], [2.057, 10.131, 5.974], [5.978, 1.662, 7.538], [4.365, 5.369, 12.432], [4.441, 7.715, 11.833], [2.792, 2.384, 8.886], [9.453, 3.037, 5.059], [3.985, 9.291, 7.449], [4.941, 5.082, 6.079], [9.916, 9.59, 9.782], [10.035, 4.465, 7.308], [1.264, 8.725, 8.038], [8.048, 9.364, 7.573], [1.68, 3.224, 8.105], [7.469, 8.053, 8.373], [3.644, 10.175, 12.267], [3.688, 7.282, 9.484], [2.047, 9.962, 12.177], [6.226, 5.941, 5.563], [8.746, 0.332, 5.443], [5.255, 4.39, 8.994], [4.028, 6.402, 10.982], [8.416, 2.32, 7.217], [8.517, 1.636, 11.028], [4.136, 3.232, 9.192], [5.539, 1.998, 5.992], [4.389, 0.881, 5.722], [2.371, 5.947, 11.349], [0.527, 7.282, 9.984], [7.833, 1.473, 9.569], [3.386, 0.126, 6.763], [2.182, 1.977, 10.31], [0.54, 4.763, 9.774], [2.026, 5.938, 5.927], [8.439, 10.602, 11.59], [4.843, 9.26, 11.589], [6.738, 3.728, 8.897], [6.88, 1.986, 5.07], [7.811, 8.13, 5.305], [4.512, 8.522, 8.75], [0.859, 4.606, 8.222], [10.096, 2.044, 10.906], [1.083, 2.281, 11.439], [1.22, 8.806, 6.416], [0.826, 5.958, 10.803], [7.592, 6.138, 12.57], [9.922, 4.499, 5.679], [8.8, 5.603, 5.284], [1.813, 5.718, 7.528], [5.887, 7.891, 8.232], [9.108, 6.7, 12.644], [1.349, 3.611, 12.27], [6.176, 9.487, 12.417], [4.932, 5.23, 7.683], [3.539, 5.602, 5.461], [1.786, 9.491, 10.657], [1.499, 1.051, 12.528], [0.9, 5.006, 5.163], [4.857, 9.57, 9.98], [0.798, 8.8, 9.569], [7.756, 8.275, 9.948], [9.22, 8.206, 12.055], [4.967, 3.49, 5.768], [1.839, 7.519, 5.674], [1.397, 9.154, 13.389], [8.409, 1.913, 5.646], [7.998, 6.759, 7.52], [3.024, 1.074, 8.007], [6.291, 5.135, 21.082], [7.403, 3.385, 20.792], [7.334, 1.494, 17.211], [10.124, 10.382, 20.594], [5.525, 0.881, 14.063], [7.734, 1.636, 22.606], [7.738, 2.657, 11.97], [4.925, 1.632, 22.558], [10.123, 3.378, 20.59], [3.627, 10.382, 22.181], [8.996, 4.84, 18.078], [2.155, 10.381, 20.789], [7.404, 10.387, 20.792], [6.812, 8.752, 17.031], [1.039, 1.632, 21.071], [6.826, 5.506, 15.476], [1.041, 8.632, 21.074], [2.483, 8.633, 22.604], [2.482, 1.635, 22.597], [8.879, 3.382, 22.179], [1.041, 5.131, 21.072], [10.403, 3.374, 18.453], [6.068, 1.6, 18.985], [3.377, 8.623, 19.218], [6.292, 8.636, 21.08], [1.304, 5.386, 14.608], [10.048, 6.744, 18.37], [6.464, 3.463, 17.162], [4.875, 10.385, 20.598], [2.093, 5.304, 16.676], [7.212, 5.401, 17.377], [8.878, 10.384, 22.181], [7.736, 5.133, 22.608], [1.911, 9.409, 15.349], [10.177, 1.633, 22.55], [4.925, 5.134, 22.557], [2.153, 6.882, 20.79], [6.289, 1.635, 21.081], [3.511, 1.663, 18.783], [1.235, 3.443, 16.948], [3.628, 6.881, 22.182], [3.625, 3.382, 22.181], [4.399, 10.353, 18.638], [10.122, 6.881, 20.59], [4.925, 8.632, 22.554], [0.33, 10.055, 16.525], [2.482, 5.132, 22.603], [9.066, 1.923, 18.084], [0.646, 8.583, 18.783], [8.881, 6.882, 22.182], [7.735, 8.638, 22.608], [7.937, 1.614, 15.441], [4.748, 3.21, 18.4], [0.276, 6.46, 16.544], [4.874, 6.882, 20.597], [10.177, 5.13, 22.547], [4.874, 3.382, 20.598], [2.154, 3.384, 20.786], [10.177, 8.627, 22.55], [10.278, 5.802, 12.002], [5.912, 8.642, 18.904], [2.622, 7.196, 17.373], [8.191, 7.27, 17.613], [4.334, 6.88, 18.603], [0.864, 5.24, 18.918], [7.403, 6.886, 20.797], [10.105, -0.014, 18.263], [2.724, 4.695, 13.31], [5.323, 7.163, 16.848], [5.966, 5.32, 18.956], [3.578, 4.931, 18.134], [8.197, 10.064, 17.721], [9.365, 6.793, 14.258], [4.416, 0.786, 15.655], [6.159, 9.877, 13.885], [7.29, 2.062, 13.759], [4.149, 2.604, 16.481], [3.74, 5.468, 15.334], [3.499, 8.303, 15.11], [6.736, 8.843, 14.98], [4.887, 2.263, 13.611], [0.05, 6.199, 15.019], [6.301, 4.661, 12.239], [5.242, 5.382, 10.277], [2.414, 1.599, 13.745], [5.319, 4.131, 15.448], [4.116, 7.058, 15.718], [7.234, 7.012, 14.361], [3.4, 2.757, 13.609], [5.869, 3.411, 13.716], [2.824, 10.021, 17.262], [2.521, 0.775, 15.005], [0.877, 1.535, 18.869], [2.264, 8.621, 18.127], [2.275, 1.702, 17.201], [5.652, 0.003, 16.95]]}, "run_times": ["melt and quench of 2 cells with the learned potential PET-MAD, 64 runs (168 atoms): 2,767 to 6,503 s each on 4 vCPUs (AMD EPYC, Intel Xeon).", "r²SCAN relaxation, 128 runs (168 atoms): 121 to 727 s each on 16 vCPUs (AMD EPYC, Intel Xeon).", "HSE06 single point, 4 runs (168 atoms): 395 to 955 s each on 16 vCPUs (AMD EPYC, Intel Xeon)."]}